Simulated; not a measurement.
{"formula": "PdPtAuIn", "space_group": "Pmmm", "property": "electron–phonon coupling and superconductivity", "method": {"name": "Harmonic phonons and their coupling to the electrons by linear response in PBEsol, with spin–orbit coupling, and then the isotropic Eliashberg equations, with an assumed μ* of 0.13, the conventional value (arXiv:cond-mat/9604124), which we take at the phonons' root mean square energy", "program": "dft", "known_error": "In our tests on 11 heavy superconductors it gave 0.4 to 3.4 times the measured transition temperatures, and typically 0.8 times."}, "notes": ["The mesh of phonons stands for a supercell 12 Å wide. The electrons' smearing of 0.4 eV, with which the phonons were calculated, can hide a weak charge-density wave. For the sums over the Fermi surface, the phonons and their coupling were interpolated onto a much denser mesh.", "A transition temperature of zero means that none was found down to 0.1 K.", "It's in PBEsol since we don't run r²SCAN's linear response with spin–orbit coupling."], "caution": "Some of these results are doubtful; see the notes after them.", "structure": {"cell": {"a": 3.884, "b": 4.135, "c": 4.154}, "sites": [["Pd", "1a", 0, 0, 0], ["Pt", "1g", 0, 0.5, 0.5], ["Au", "1f", 0.5, 0.5, 0], ["In", "1d", 0.5, 0, 0.5]], "relaxed_in": "r²SCAN", "starting_structure": "a calculated one from the Alexandria database"}, "values": {"electron_phonon_coupling_lambda": 0.12, "lambda_by_the_element_that_moves": {"Pd": 0.03, "Pt": 0.04, "Au": 0.03, "In": 0.03}, "three_lowest_branches_share_of_lambda_percent": 40, "most_strongly_coupled_share_of_the_zone_that_gives_half_of_lambda_percent": 25, "superconducting_temperature_K": 0.0, "superconducting_temperature_at_other_mu_star_K": {"0.10": 0, "0.16": 0}, "superconducting_temperature_anisotropic_K": 0.0, "sommerfeld_coefficient_with_phonon_enhancement_mJ_per_K2_per_mol_of_formula_units": 1.8, "states_of_both_spins_at_fermi_level_per_eV_per_atom": 0.17, "plasma_energy_eV": 3.5, "root_mean_square_fermi_speed_1e6_m_per_s": 0.68, "coupling_weighted_logarithmic_mean_phonon_energy_meV": 11, "coupling_weighted_root_mean_square_phonon_energy_meV": 13, "lambda_times_mean_square_phonon_energy_meV2": 19, "phonon_energy_below_which_half_of_lambda_lies_meV": 11, "highest_phonon_energy_meV": 23}, "ground_state": {"method": "r²SCAN", "program": "dft", "energy_above_hull_meV_per_atom": 0, "magnetic_order": "none"}, "notes_on_the_results": {"notes": ["The values aren't for the structure given, but for the one to which it relaxes again in PBEsol without spin–orbit coupling, where its volume is 2.0% smaller.", "With an eighth of the points on the mesh for the Fermi surface, λ comes out 2% lower. The full mesh's density of states is within 3% of the converged one. The phonons' own mesh wasn't refined. The phonons were calculated directly at none of the wavevectors that would double the primitive cell, so an instability there could be missed."]}, "run_times": {"this_property": ["PBEsol single point (4 atoms, 128 k-points): 6 s on 4 vCPUs (Intel Xeon).", "PBEsol relaxation (4 atoms, 588 k-points, 5 steps): 13 s on 4 vCPUs (Intel Xeon).", "PBEsol relaxation (4 atoms, 3,168 k-points, 5 steps): 15 s on 16 vCPUs (Intel Xeon).", "PBEsol+SOC DFPT electron–phonon coupling with its ground state, Boltzmann resistivity and Eliashberg equations (4 atoms, 9×9×9 k-mesh, 3×3×3 q-mesh, 22×22×22 fine k- and q-mesh): 22 min on 60 vCPUs (Intel Xeon).", "Together these used 22 vCPU-hours."]}}